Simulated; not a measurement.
{"material": "amorphous SiO₂/largely crystalline HfO₂ with an oxide layer of 50% Ge and 50% Ho", "family": "dipole layers between amorphous silica and largely crystalline hafnia", "design": {"dopant": "Ho", "codopant": "Ge", "share": 50}, "added_cations_1e14_per_cm2": {"Ge": 3.63, "Ho": 3.63}, "method": "Learned potentials made this structure. NEP89 quenched the two films, and PET-MAD relaxed them, and then, with every mass set to 25 u, melted the middle of the stack at 5000 K, held it at 3200 K for 4.5 ps, cooled it to 1400 K in 9 ps and then to 100 K, and relaxed it. r²SCAN in our DFT code at 500 eV (PAW, Γ point, dipole correction) then relaxed it for up to 12 steps, towards 0.12 eV/Å. Atoms tagged 0 stayed where the potentials put them, and those tagged 2 moved as one body. The undoped stacks' and crystalline oxides' values were calculated beforehand in our DFT code, with the same PAW files. A threshold shift is the vacuum step of a blank, which is the same stack with a layer of HfO₂, less this stack's. The learned potential is poor for open 4f shells, so it melted Y in place of Ho, and only the DFT relaxation tells the two apart. There Ho is trivalent, with its 4f electrons held in the core, so their levels are left out of the gap.", "check_against_measurements": "This method missed its check: for six elements, differences between mean shifts were 0.32 V off, where 0.25 was allowed and predicting no change gives 0.44. That supports a large change's direction, and not its size. The other quantities are unchecked. No measured shift was compared for Ge. No measured shift was compared for Ho.", "limits": "There is no silicon channel, gate metal or fixed charge, and the layer was put at the interface by hand. The potentials have no explicit long-range electrostatics. PET-MAD's energies favour large dipoles more than r²SCAN's do, so it probably exaggerates differences between layers. The slab's free faces can set its gap. The melt's height is fixed by an assumed volume for each oxide, which the added thickness mostly repeats.", "note": "This is one small glass. Its step scatters from glass to glass by 0.6 to 1.2 V, depending on the layer, so only the mean of many is a prediction. A state's shares are as our DFT code divides it among the atoms, and another division would give other shares.", "caution": "Some of these results are doubtful; see the notes after them.", "zero_of_the_shifts": "The blank only adds HfO₂ to HfO₂, which should shift nothing, yet its vacuum step lies 0.26 ± 0.05 V from that of the stack with no layer, for an unknown cause. So the zero of these shifts is unsure by about that much, and those from the blank were mostly more negative than the measured ones. This layer's mean shift is negative from the blank and positive from the stack with no layer, so the calculation doesn't show which way it moves a threshold.", "threshold_shift_of_all_cells_V": {"mean": -0.225, "standard_error": 0.069, "cells": 126, "mean_from_the_stack_with_no_layer": 0.033}, "r2SCAN": {"vacuum_step_hafnia_less_silica_eV": -0.11, "slab_gap_eV": 2.873, "highest_filled_state_shares": {"O": 0.94, "Si": 0.0, "Hf": 0.02, "Ho": 0.0, "Ge": 0.03}, "lowest_empty_state_shares": {"O": 0.54, "Si": 0.45, "Hf": 0.0, "Ho": 0.0, "Ge": 0.0}, "threshold_shift_V": -0.841, "largest_force_left_eV_per_angstrom": 0.658, "dopants": {"Ge": {"effective_coordination_number": 4.03, "oxygen_bond_angstrom": 1.776, "share_of_its_oxygens_on_Si": 0.19, "share_of_its_oxygens_on_Hf": 0.56}, "Ho": {"effective_coordination_number": 5.3, "oxygen_bond_angstrom": 2.246, "share_of_its_oxygens_on_Si": 0.39, "share_of_its_oxygens_on_Hf": 0.44}}, "Si_O_Si_bridges": 42, "oxygens_on_one_Si": 10, "O_O_bonds": 0}, "structure_from_the_learned_potentials": {"cell_angstrom": [10.5, 10.5, 29.0], "elements": "O O O O Si O O Si O O O Si O O Si O O Si O O O O O O O O O O Si O Si O Si O O Si O Si O O O O Si O Si O O Si O O Si Si Si O O Si O O O O O Si Si O Si Si O Si Si Si O O O O O O O O O O Hf Hf Hf Hf Hf O Hf O O Hf Hf O O O O O O O O Hf O O O Hf Hf O Hf O O Hf Hf O Hf O O Hf O O O O O O Hf O O Hf Hf Hf O O Hf Hf Hf O Hf O O O O O O O O O Ho O Ge O Ho O Ge O O Ho Ge O O Ho O O O Ge O O O O", "tags": "0100001010110000100011001011011001110111011010101010100011111110001101102121212122212111221212222211221212211112222121111221121121112222111112211111111111111111111111", "positions_angstrom": [[1.927, 1.31, 7.57], [9.605, 9.209, 11.647], [3.949, 4.829, 5.798], [0.362, 1.265, 5.449], [1.901, 1.433, 5.937], [4.692, 8.739, 5.314], [7.643, 6.081, 12.196], [2.369, 4.428, 5.928], [10.025, 1.531, 14.784], [0.579, 6.617, 7.372], [9.578, 7.851, 13.748], [6.818, 6.389, 10.904], [9.398, 4.539, 7.15], [5.057, 4.369, 7.999], [8.849, 8.543, 5.994], [2.846, 0.21, 5.422], [0.58, 2.314, 12.525], [0.757, 1.27, 8.686], [10.086, 7.746, 5.273], [2.122, 8.178, 5.793], [8.782, 1.093, 12.177], [8.924, 0.916, 17.629], [7.41, 8.107, 5.361], [7.438, 3.297, 8.375], [5.456, 3.042, 10.326], [5.612, 6.641, 6.608], [4.642, 7.833, 9.232], [2.655, 6.75, 10.638], [5.364, 5.053, 6.568], [1.486, 4.744, 11.946], [4.812, 2.708, 11.831], [6.166, 9.104, 7.432], [8.04, 3.655, 6.898], [3.195, 2.86, 11.759], [0.479, 5.222, 9.506], [8.164, 8.646, 8.95], [9.86, 1.13, 7.882], [9.619, 2.117, 13.198], [5.003, 1.07, 11.971], [8.775, 3.436, 13.406], [2.357, 2.89, 5.375], [8.43, 10.056, 9.624], [0.03, 8.181, 12.499], [6.804, 4.389, 6.087], [1.868, 3.29, 12.596], [1.598, 4.3, 7.384], [4.208, 9.012, 11.52], [5.981, 8.136, 6.125], [6.889, 9.799, 11.672], [1.528, 5.65, 5.174], [5.362, 10.195, 11.252], [9.491, 1.085, 6.294], [6.14, 3.927, 9.171], [8.904, 10.156, 5.843], [3.611, 9.394, 7.62], [0.962, 7.053, 5.855], [5.453, 3.622, 12.997], [0.162, 6.944, 11.435], [7.48, 7.607, 9.894], [0.921, 1.199, 10.179], [6.8, 5.243, 9.785], [8.438, 10.242, 11.378], [4.08, 7.53, 10.733], [8.875, 8.168, 7.568], [4.966, 9.235, 8.511], [0.256, 5.11, 7.888], [5.266, 6.643, 11.363], [9.152, 7.624, 15.275], [3.306, 9.262, 6.021], [1.222, 5.894, 10.856], [5.346, 10.35, 9.595], [8.444, 2.309, 6.074], [2.553, 6.602, 23.764], [6.124, 0.357, 20.092], [2.549, 1.353, 23.767], [2.265, 5.155, 16.305], [6.051, 9.042, 23.823], [9.686, 2.688, 19.948], [4.298, 1.392, 21.813], [6.236, 0.845, 17.503], [9.551, 5.231, 22.293], [4.301, 2.645, 23.397], [0.802, 7.894, 23.394], [9.489, 4.134, 18.483], [7.8, 7.895, 23.394], [7.832, 5.706, 18.206], [0.814, 6.877, 19.705], [9.655, 8.012, 19.772], [7.8, 1.395, 21.812], [0.801, 2.644, 23.395], [0.86, 1.523, 19.637], [2.552, 9.042, 23.826], [5.158, 8.552, 14.204], [0.802, 4.116, 22.006], [0.797, 1.393, 21.811], [2.551, 3.794, 23.824], [9.55, 6.599, 23.765], [7.798, 6.644, 21.81], [2.498, 5.47, 20.174], [2.397, 9.29, 17.564], [6.049, 6.601, 23.765], [9.551, 3.79, 23.818], [7.66, 3.176, 18.799], [2.553, 10.481, 22.298], [9.663, 9.412, 18.131], [6.051, 1.352, 23.767], [6.051, 5.231, 22.294], [10.156, 6.426, 15.784], [9.59, 5.501, 20.162], [7.776, 7.032, 19.693], [4.252, 6.682, 19.736], [7.8, 9.368, 22.007], [6.051, 10.481, 22.297], [9.552, 9.039, 23.818], [6.052, 3.793, 23.821], [7.974, 1.414, 19.61], [4.299, 6.642, 21.808], [9.241, 8.925, 16.205], [4.281, 5.405, 18.176], [2.543, 2.693, 19.741], [6.09, 5.523, 20.175], [4.301, 4.115, 22.007], [4.3, 7.893, 23.395], [0.949, 0.119, 18.057], [7.63, 6.985, 15.185], [7.801, 2.645, 23.395], [5.886, 9.477, 18.256], [6.109, 4.382, 18.341], [4.301, 9.366, 22.008], [2.715, 7.894, 19.224], [4.15, 1.351, 19.723], [2.474, 4.19, 18.298], [9.552, 10.48, 22.295], [0.805, 9.367, 22.008], [2.551, 5.23, 22.294], [7.8, 4.117, 22.006], [9.556, 0.156, 20.054], [5.475, 8.117, 16.878], [5.131, 2.974, 19.286], [0.694, 7.992, 17.797], [0.729, 5.53, 18.173], [9.551, 1.348, 23.767], [0.8, 6.642, 21.81], [2.436, 0.243, 20.283], [4.047, 4.082, 15.216], [3.99, 10.278, 18.326], [5.865, 7.442, 15.3], [1.46, 8.692, 12.961], [7.226, 4.801, 13.849], [2.442, 10.402, 15.841], [8.804, 1.886, 16.108], [0.756, 2.926, 17.953], [7.37, 1.549, 15.176], [1.706, 1.91, 15.939], [5.854, 1.788, 16.066], [5.974, 3.57, 16.433], [5.362, 5.817, 14.921], [3.09, 9.095, 14.248], [3.264, 2.913, 17.027], [4.486, 1.739, 15.05], [7.771, 8.854, 18.518], [1.228, 6.55, 16.54], [5.783, 8.002, 19.714], [9.054, 3.545, 16.543], [2.231, 3.304, 14.179], [2.416, 7.82, 16.009]]}, "structure_after_r2SCAN": {"cell_angstrom": [10.5, 10.5, 29.0], "elements": "O O O O Si O O Si O O O Si O O Si O O Si O O O O O O O O O O Si O Si O Si O O Si O Si O O O O Si O Si O O Si O O Si Si Si O O Si O O O O O Si Si O Si Si O Si Si Si O O O O O O O O O O Hf Hf Hf Hf Hf O Hf O O Hf Hf O O O O O O O O Hf O O O Hf Hf O Hf O O Hf Hf O Hf O O Hf O O O O O O Hf O O Hf Hf Hf O O Hf Hf Hf O Hf O O O O O O O O O Ho O Ge O Ho O Ge O O Ho Ge O O Ho O O O Ge O O O O", "tags": "0100001010110000100011001011011001110111011010101010100011111110001101102121212122212111221212222211221212211112222121111221121121112222111112211111111111111111111111", "positions_angstrom": [[1.927, 1.31, 7.57], [9.311, 9.039, 10.579], [3.949, 4.829, 5.798], [0.362, 1.265, 5.449], [1.901, 1.433, 5.937], [4.692, 8.739, 5.314], [7.506, 6.143, 12.209], [2.369, 4.428, 5.928], [9.818, 1.742, 14.12], [0.579, 6.617, 7.372], [8.997, 8.45, 12.934], [6.713, 6.384, 10.887], [9.398, 4.539, 7.15], [5.057, 4.369, 7.999], [8.849, 8.543, 5.994], [2.846, 0.21, 5.422], [0.241, 2.699, 11.801], [0.757, 1.27, 8.686], [10.086, 7.746, 5.273], [2.122, 8.178, 5.793], [8.817, 0.963, 11.665], [8.69, 1.181, 16.863], [7.41, 8.107, 5.361], [7.438, 3.297, 8.375], [5.391, 2.871, 10.17], [5.612, 6.641, 6.608], [4.658, 7.811, 9.177], [2.52, 6.882, 10.456], [5.364, 5.053, 6.568], [1.623, 4.926, 11.86], [4.586, 2.666, 11.592], [6.166, 9.104, 7.432], [8.04, 3.655, 6.898], [2.985, 2.825, 11.274], [0.449, 5.151, 9.484], [8.317, 8.578, 9.063], [9.86, 1.13, 7.882], [9.378, 2.252, 12.551], [4.749, 1.05, 11.892], [8.286, 3.378, 12.663], [2.357, 2.89, 5.375], [7.882, 10.157, 9.24], [-0.292, 8.344, 11.878], [6.804, 4.389, 6.087], [1.7, 3.32, 12.141], [1.598, 4.3, 7.384], [4.006, 9.035, 11.364], [5.981, 8.136, 6.125], [6.728, 9.828, 11.535], [1.528, 5.65, 5.174], [5.181, 10.21, 11.166], [9.491, 1.085, 6.294], [6.118, 3.871, 9.152], [8.904, 10.156, 5.843], [3.611, 9.394, 7.62], [0.962, 7.053, 5.855], [5.09, 3.66, 12.75], [-0.047, 6.881, 11.243], [7.336, 7.524, 9.774], [1.0, 0.848, 10.108], [6.714, 5.131, 9.897], [8.149, 10.278, 10.878], [3.999, 7.536, 10.623], [8.875, 8.168, 7.568], [4.966, 9.235, 8.511], [0.256, 5.11, 7.888], [5.137, 6.65, 11.316], [8.77, 8.008, 14.495], [3.306, 9.262, 6.021], [1.168, 5.966, 10.734], [5.16, 10.43, 9.544], [8.444, 2.309, 6.074], [2.133, 6.731, 22.929], [5.695, 0.431, 19.33], [2.129, 1.482, 22.932], [1.871, 5.252, 15.477], [5.63, 9.171, 22.988], [9.249, 2.865, 19.16], [3.878, 1.521, 20.978], [6.104, 0.939, 16.899], [9.131, 5.36, 21.457], [3.881, 2.774, 22.562], [0.382, 8.023, 22.559], [9.071, 4.303, 17.692], [7.38, 8.024, 22.559], [7.426, 5.828, 17.394], [0.425, 7.056, 18.882], [9.267, 8.176, 18.992], [7.38, 1.524, 20.977], [0.381, 2.773, 22.56], [0.419, 1.697, 18.847], [2.131, 9.172, 22.991], [4.858, 8.723, 13.812], [0.382, 4.245, 21.171], [0.377, 1.522, 20.976], [2.131, 3.923, 22.989], [9.129, 6.728, 22.93], [7.378, 6.773, 20.975], [2.079, 5.626, 19.318], [2.054, 9.424, 16.82], [5.629, 6.73, 22.929], [9.131, 3.919, 22.983], [7.308, 3.315, 17.89], [2.133, 10.61, 21.462], [9.3, 9.606, 17.36], [5.63, 1.481, 22.932], [5.63, 5.36, 21.458], [9.906, 6.822, 14.731], [9.205, 5.648, 19.304], [7.411, 7.179, 18.875], [3.896, 6.832, 18.9], [7.38, 9.497, 21.172], [5.631, 10.61, 21.462], [9.131, 9.168, 22.983], [5.631, 3.922, 22.986], [7.496, 1.582, 18.771], [3.878, 6.771, 20.972], [8.996, 9.304, 15.403], [3.872, 5.459, 17.391], [2.117, 2.865, 18.947], [5.691, 5.657, 19.338], [3.88, 4.244, 21.172], [3.88, 8.022, 22.559], [0.624, 0.333, 17.233], [7.308, 7.309, 14.738], [7.381, 2.774, 22.56], [5.507, 9.582, 17.629], [5.712, 4.499, 17.596], [3.881, 9.495, 21.173], [2.355, 8.04, 18.448], [3.713, 1.531, 18.902], [2.026, 4.384, 17.517], [9.132, 10.61, 21.46], [0.384, 9.496, 21.173], [2.131, 5.359, 21.459], [7.38, 4.246, 21.17], [9.11, 0.32, 19.213], [4.931, 8.059, 16.441], [4.913, 3.048, 18.638], [0.318, 8.197, 17.014], [0.296, 5.759, 17.281], [9.131, 1.478, 22.932], [0.38, 6.771, 20.975], [2.016, 0.38, 19.431], [3.745, 4.11, 14.627], [3.66, 10.486, 17.481], [5.51, 7.523, 14.843], [1.052, 9.037, 12.308], [7.04, 4.721, 13.766], [2.078, 10.473, 15.093], [8.504, 2.074, 15.34], [0.306, 3.13, 17.156], [7.087, 1.595, 14.446], [1.34, 1.912, 15.405], [5.604, 1.771, 15.408], [5.666, 3.574, 15.703], [5.124, 5.865, 14.514], [2.802, 9.258, 13.561], [2.916, 3.007, 16.408], [4.161, 1.619, 14.554], [7.405, 8.916, 17.606], [0.879, 6.705, 15.687], [5.46, 8.15, 19.083], [8.564, 3.816, 15.6], [2.0, 3.07, 13.689], [2.121, 7.932, 15.265]]}, "notes_on_the_results": {"known_limit": "Where our DFT code holds a lanthanide's 4f shell in the core, it uses pslibrary's PAW files with an added f projector. That projector was set by agreement with VASP, so a repeat in VASP isn't wholly independent. "}, "run_times": ["melt and quench of 2 cells with the learned potential PET-MAD, 64 runs (166 atoms): 2,345 to 5,804 s each on 4 vCPUs (AMD EPYC, Intel Xeon).", "r²SCAN relaxation in our DFT code, 127 runs (166 atoms): 104 to 1,293 s each on 16 vCPUs (AMD EPYC, Intel Xeon).", "HSE06 single point in our DFT code, 4 runs (166 atoms): 643 to 992 s each on 16 vCPUs (AMD EPYC)."]}